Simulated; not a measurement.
{"material": "amorphous Zr₅₁Ti₃₉Hf₁₀ oxide", "family": "optical oxide films and glasses", "design": {"base": "Zr", "second": "Ti", "second_percent": 39, "third": "Hf", "third_percent": 10, "fourth": null, "fourth_percent": 0}, "nominal_atomic_percent": {"Hf": 3.33, "O": 66.67, "Ti": 13.0, "Zr": 17.0}, "method": "The learned potential PET-MAD-S 1.6 cooled 6 melts of about 100 atoms (starting temperature 3600 to 4000 K) at 78 to 88 K/ps, with its pressure corrected to DFT's, to 45% of their starting temperature, and then to 300 K in a few ps. r²SCAN+rVV10 then relaxed each glass's atoms and volume at 0 K. Springs kept the hot anions from pairing. So fast a quench leaves more disorder than a real glass has, and the composition may really crystallise or unmix. VASP then calculated the cells in r²SCAN+rVV10 at one k-point, without spin. A cell counts as relaxed if no force is over 0.15 eV/Å. A learned potential proposes how the ions follow a strain or a field, and directions in which it slides are pinned. That can leave one cell's modulus a fifth too high. The moduli are Voigt's averages, an upper bound. Neighbours are counted within 1.32 times the cation's usual distance to its three nearest anions, and their means are over the cations. The mean bond length averages each kind of bond's median. The formation energy is from the elements' crystals and molecules, whose runs had their own cutoff and k-meshes, with no correction. The electrons' responses are plain r²SCAN's. The spectrum is of independent electrons on a finer mesh, with the empty bands raised by HSE06's shift. Tauc's line is fitted where α is 30,000 to 200,000 per cm, and no gap is given where it ends well below the cells' lowest transitions. The index is at 633 nm, from ε∞ in a finite field, with that spectrum's dispersion.", "check_against_measurements": {"summary": "Against measurements on dense films and bulk glasses of oxides and oxynitrides, this method's mean error, and its root-mean-square error in a change, were: density 1% low and 5% (45 cases); Young's modulus 18% low and 21% (29 cases); index 1% high and 3% (34 cases); dielectric constant κ 3% low and 37% (76 cases); Tauc gap 13% low and 23% (31 cases, and 1 with no value). Over amorphous materials of all sorts, they were 1% high and 2% for 50 bond lengths, and 1% high and 13% for 53 coordination numbers. No formation energy or thermal conductivity was compared.", "properties": {"density": {"bar": "met", "least_change_taken_as_resolved": "12%"}, "Young's modulus": {"bar": "missed, with an error in a change of 21% (23% among films), against a bar of 11% and 64% for predicting no change", "least_change_taken_as_resolved": "26%"}, "refractive index": {"bar": "missed, with an error in a change of 4.1% among films, against a bar of 3.5% and 19% for predicting no change", "least_change_taken_as_resolved": "7%"}, "dielectric constant κ": {"bar": "missed, with an error in a change of 37% (45% among films), against a bar of 15% and 90% for predicting no change", "least_change_taken_as_resolved": "57%"}, "Tauc gap": {"bar": "missed, with an error in a change of 23%, against a bar of 9% and 39% for predicting no change", "least_change_taken_as_resolved": "26%"}, "mean bond length": {"bar": "missed, with an error in a change of 2.7% among films, against a bar of 2% and 22% for predicting no change", "least_change_taken_as_resolved": "4%"}, "mean coordination number": {"bar": "missed, with an error in a change of 13% (15% among films), against a bar of 10% and 69% for predicting no change", "least_change_taken_as_resolved": "17%"}}}, "known_limit": "In the comparison with measurements, five of nine films with much La or Zr had a calculated κ of 1.6 to 1.8 times the measured one, though two of LaLuO₃ had a third too little. So a rise in κ that comes from adding either may not be real.", "density_g_per_cm3": {"mean": 5.35, "standard_error": 0.072, "cells": 6}, "youngs_modulus_gpa": {"mean": 142.465, "standard_error": 7.03, "cells": 5}, "refractive_index": {"mean": 2.255, "standard_error": 0.015, "cells": 4}, "static_dielectric_constant": {"mean": 24.229, "standard_error": 1.213, "cells": 4}, "tauc_gap_ev": {"mean": 4.367, "standard_error": 0.034, "cells": 4}, "mean_coordination": {"mean": 6.27, "standard_error": 0.077, "cells": 6}, "mean_bond_length_angstrom": {"mean": 2.064, "standard_error": 0.002, "cells": 6}, "formation_energy_ev_per_atom": {"mean": -3.539, "standard_error": 0.005, "cells": 6}, "reuss_lower_bound_on_youngs_modulus_gpa": 131.991, "neighbours": {"Hf": {"O": {"number": 6.85, "median_distance_angstrom": 2.116}}, "O": {"Hf": {"number": 0.342, "median_distance_angstrom": 2.116}, "Ti": {"number": 1.07, "median_distance_angstrom": 1.925}, "Zr": {"number": 1.722, "median_distance_angstrom": 2.141}}, "Ti": {"O": {"number": 5.487, "median_distance_angstrom": 1.925}}, "Zr": {"O": {"number": 6.755, "median_distance_angstrom": 2.141}}}, "spectrum": {"note": "Near and below the gap it includes the defect states that so fast a quench leaves.", "photon_energy_ev": [3.4, 3.9, 4.4, 4.9, 5.4, 5.9, 6.4, 6.9, 7.4], "epsilon_2": [0.0, 0.0, 0.037, 0.738, 2.51, 3.91, 4.707, 5.248, 5.63]}, "notes_on_the_results": {"remarks": ["Cell 4 gave no elastic constants. They came out unstable, which this method's noise can cause.", "HSE06's highest filled and lowest empty levels at Γ, which may be a defect's, lie 4.24, 4.40, 4.40, 4.43 eV apart in the cells. It puts the six levels on each side of the gap 1.21 eV further apart, on average, than r²SCAN does.", "Tauc's line is fitted to the cells' mean r²SCAN spectrum of independent electrons, raised by that much, where α is 30,000 to 200,000 cm⁻¹. α first reaches 10,000 cm⁻¹ at 4.55 eV and 100,000 cm⁻¹ at 5.05 eV.", "The cells' own indices are 2.221, 2.288, 2.237, 2.272, and those cells' mean density is 5.299 g/cm³."]}, "run_times": ["melt and quench on the learned potential PET-MAD-S 1.6 (with VASP's single points, to correct its pressure), 6 runs (99 to 102 atoms): 6,237 to 7,175 s each on 4 vCPUs (AMD EPYC).", "r²SCAN+rVV10 relaxation in VASP, 6 runs (99 to 102 atoms): 352 to 583 s each on 16 vCPUs (AMD EPYC, Intel Xeon).", "r²SCAN response to a field in VASP, 4 runs (99 to 102 atoms): 1,768 to 2,610 s each on 16 vCPUs (AMD EPYC).", "r²SCAN+rVV10 force constants in VASP, 4 runs (99 to 102 atoms): 635 to 1,057 s each on 16 vCPUs (AMD EPYC).", "r²SCAN+rVV10 elastic constants in VASP, 5 runs (99 to 102 atoms): 960 to 1,987 s each on 16 vCPUs (AMD EPYC, Intel Xeon).", "HSE06 levels in VASP, 4 runs (99 to 102 atoms): 310 to 418 s each on 16 vCPUs (AMD EPYC).", "r²SCAN optical spectrum in VASP, 4 runs (99 to 102 atoms): 630 to 1,137 s each on 16 vCPUs (AMD EPYC).", "r²SCAN+rVV10 elastic constants in VASP, with no result: 1,290 s on 16 vCPUs (AMD EPYC)."]}